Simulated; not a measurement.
{"formula": "CaGa3Al4", "space_group": "P4/mmm", "property": "relaxed structure and formation energy", "method": {"name": "r²SCAN", "program": "dft", "known_error": "On alloys and other crystals with few anions or none in our tests, it missed measured formation enthalpies by 0.05 eV per atom and volumes by 1.5% on average. Its competing phases and elements may have used any of our builds. Put on one zero, their energies agreed within 0.13 meV per atom in nine of ten, but about one magnetic run in fifty ended in another state."}, "notes": ["A learned potential took the relaxation's first steps, and DFT finished it. No distortion of lower symmetry was looked for, except any that an order of spins or orbitals brings, so the crystal may be unstable against one.", "The hull is built from a list of measured and predicted phases of these elements, in the same method. Most of those were relaxed by a learned potential and then loosely by DFT, which in a few left the potential's cell as it was.", "The states at the Fermi level are averaged over about 0.1 eV.", "A label such as Ga1 counts that element's sites, in the structure's order.", "The formation energy is relative to fcc Ca, α-Ga and fcc Al.", "Our list of phases has no other structure of this formula, so none was compared."], "structure": {"cell": {"a": 4.428, "c": 7.952}, "sites": [["Ca", "1a", 0, 0, 0], ["Ga", "1b", 0, 0, 0.5], ["Ga", "2h", 0.5, 0.5, 0.1552], ["Al", "4i", 0, 0.5, 0.3249]], "relaxed_in": "r²SCAN", "before_relaxation": {"source": "a calculated one from the Alexandria database", "space_group": "P4/mmm", "cell": {"a": 4.272, "c": 8.754}, "sites": [["Ca", "1a", 0, 0, 0], ["Ga", "1b", 0, 0, 0.5], ["Ga", "2h", 0.5, 0.5, 0.1466], ["Al", "4i", 0, 0.5, 0.3212]]}}, "values": {"formation_energy_eV_per_atom": -0.2, "energy_above_hull_meV_per_atom": 58, "cohesive_energy_eV_per_atom": 3.32, "band_gap_eV": 0.0, "states_at_fermi_level_per_eV_per_atom": 0.19, "unenhanced_sommerfeld_coefficient_mJ_per_K2_per_mol_of_atoms": 0.44, "density_g_per_cm3": 3.8, "volume_Å3_per_atom": 19.49, "magnetic_order": "none", "dimensions_of_bonding": 3, "is_polar": false, "nearest_neighbours_Å": {"Ga–Ga": 2.47, "Ga–Al": 2.59, "Ca–Ga": 3.37}, "neighbours": {"Ca": "8 Ga at 3.37 Å and 8 Al at 3.40 Å", "Ga1": "8 Al at 2.62 Å [cube]", "Ga2": "1 Ga at 2.47 Å, 4 Al at 2.59 Å and 4 Ca at 3.37 Å", "Al": "4 Ga (2 at 2.59 and 2 at 2.62 Å), 5 Al (1 at 2.79 and 4 at 3.13 Å) and 2 Ca at 3.40 Å"}, "lowest_mixture_of_other_formulas": [{"formula": "Al", "share_of_atoms": 0.375}, {"formula": "CaGa4", "space_group": "I4/mmm", "share_of_atoms": 0.312, "formation_energy_eV_per_atom": -0.422, "structure_is_from": "the Materials Project"}, {"formula": "CaGa2Al2", "space_group": "I4/mmm", "share_of_atoms": 0.312, "formation_energy_eV_per_atom": -0.405, "structure_is_from": "the Materials Project"}], "energy_above_that_mixture_meV_per_atom": 58}, "notes_on_the_results": {"notes": ["No moments survive from a start with parallel spins."]}, "run_times": {"relaxation_and_ground_state": ["The learned potential PET-MAD, first guess at the structure, which DFT may not use (8 atoms): 13 s on 4 vCPUs (AMD EPYC).", "r²SCAN single point, 4 runs (8 atoms): from 5 s (196 k-points, light settings) to 9 s (576 k-points) on 4 vCPUs (AMD EPYC), summing to 29 s.", "r²SCAN relaxation (8 atoms, 216 k-points, 9 steps): 16 s on 4 vCPUs (AMD EPYC).", "r²SCAN relaxation (8 atoms, 576 k-points, 7 steps): 12 s on 16 vCPUs (AMD EPYC).", "r²SCAN single point with band energies (8 atoms, 294 k-points, bands at 160 k-points): 6 s on 16 vCPUs (AMD EPYC).", "Together these used 8.7 vCPU-minutes."]}}